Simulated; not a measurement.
{"formula": "Na6Pb3P4S16", "space_group": "R3m", "property": "second-order optical susceptibility", "method": {"name": "r²SCAN perturbation theory to third order, for the electrons at low frequency with the ions held", "program": "The DFT code, with our own scripts for the figures over directions", "known_error": "In our tests on 17 crystals with gaps over 1.5 eV in r²SCAN, a main entry was typically 15% from the one measured with infrared light and at worst 3 times it, in NaNO₂, and small entries were far rougher."}, "notes": ["The response has local fields but no excitons, and keeps r²SCAN's own gap, which is about 2.7 eV on its k-mesh, though a mesh can miss the band edges.", "d is half of χ⁽²⁾, in Voigt's notation with x along a and z along c. Symmetry, and Kleinman's at low frequency, gives the entries that aren't listed, and all change sign in the inverted crystal.", "A powder's d is Kurtz and Perry's root mean square over orientations, which ignores phase matching. The largest d is a size, without its sign.", "A direction in square brackets is a lattice vector's.", "Where a cation has a lone pair, as Pb, Bi and Sn can, r²SCAN can greatly overstate the polar distortion, as it did in PbTiO₃ and Sn₂P₂S₆.", "The tests that give the known error had no compound of Pb.", "The values leave out spin–orbit coupling.", "The remaining notes are on the crystal's structure and ground state.", "The gap in r²SCAN is typically 20 to 30% too narrow, by our tests.", "With spin–orbit coupling a gap in r²SCAN is usually too narrow, so it needn't be nearer the real one than the gap without."], "structure": {"cell": {"a": 19.495, "c": 6.202}, "sites": [["Na", "18c", 0.0207, 0.2365, 0], ["Pb", "9b", 0.2448, 0.7552, 0.1314], ["P", "3a", 0, 0, 0.7834], ["P", "9b", 0.1581, 0.8419, 0.4397], ["S", "3a", 0, 0, 0.4536], ["S", "9b", 0.0991, 0.9009, 0.3648], ["S", "9b", 0.169, 0.831, 0.7642], ["S", "9b", 0.2755, 0.7245, 0.5563], ["S", "18c", 0.0973, 0.3661, 0.3007]], "relaxed_in": "r²SCAN", "starting_structure": "a measured one from the Crystallography Open Database"}, "values": {"powder_d_pm_per_V": 14.7, "largest_d_with_pump_and_harmonic_polarised_alike_pm_per_V": 19.8, "light_polarised_for_that_d": "along [1 −1 2]", "d_pm_per_V": {"d22": -16.8, "d33": -12.6, "d31": -5.92}, "refractive_indices_for_light_polarised": {"across c": 2.295, "along c": 2.186}, "miller_ratio_pm_per_V": 0.212}, "ground_state": {"method": "r²SCAN", "program": "dft", "energy_above_hull_meV_per_atom": 0, "magnetic_order": "none"}, "notes_on_the_results": {"notes": ["Miller's ratio is the powder's d over the cube of the mean linear susceptibility. The run bounds its own numerical error at 0.01 pm/V in an entry of d."]}, "run_times": {"this_property": ["r²SCAN DFPT Raman tensors and χ⁽²⁾ with their ground state (29 atoms, 16 k-points, 54-point k-mesh for the density and further k-points of its own for the field's response): 3.0 min on 16 vCPUs (AMD EPYC)."]}}